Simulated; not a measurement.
{"formula": "Sc5Ir4Zn", "space_group": "P4/mmm", "property": "Mössbauer parameters", "of": {"nucleus": "193Ir"}, "method": {"name": "r²SCAN", "program": "dft", "known_error": "These runs use's own PAW data, which differ from the ground state's."}, "notes": ["Spin–orbit coupling is left out, which can move the gradients at and beside Ir. In our tests it moved some heavy elements' by next to nothing, and Bi's in Bi₂Se₃ by over half."], "caution": "Some of these results are doubtful; see the notes after them.", "structure": {"cell": {"a": 3.199, "c": 16.519}, "sites": [["Sc", "1a", 0, 0, 0], ["Sc", "2g", 0, 0, 0.1964], ["Sc", "2g", 0, 0, 0.3932], ["Ir", "2h", 0.5, 0.5, 0.0985], ["Ir", "2h", 0.5, 0.5, 0.2967], ["Zn", "1d", 0.5, 0.5, 0.5]], "relaxed_in": "r²SCAN", "starting_structure": "a calculated one from the Alexandria database"}, "values": {"sites": {"Ir1": {"isomer_shift_mm_per_s": 1.16, "quadrupole_splitting_mm_per_s": 0.1, "Vzz_1e21_V_per_m2": 0.67, "asymmetry": 0, "Vzz_axis": "along c"}, "Ir2": {"isomer_shift_mm_per_s": 1.27, "quadrupole_splitting_mm_per_s": -0.15, "Vzz_1e21_V_per_m2": -0.98, "asymmetry": 0, "Vzz_axis": "along c"}}, "mean_isomer_shift_mm_per_s": 1.21}, "ground_state": {"method": "r²SCAN", "program": "dft", "energy_above_hull_meV_per_atom": 2, "magnetic_order": "none"}, "notes_on_the_results": {"notes": ["The parameters are for atoms at rest. Velocities are for the γ ray of 73 keV. The splitting has the sign of eQVzz, for the ground level's tabulated quadrupole moment Q of +751 mb (Stone, IAEA, INDC(NDS)-0833, 2021). A site's number counts its element's sites in the structure's order.", "At Ir1, a coarser mesh of k-points changes the quadrupole splitting by 0.01 mm/s.", "By Löwdin's projections in the DFT code, Ir1's d orbitals hold 8.12 electrons, and dxy + dx²−y² − (dxz + dyz)/2 − dz² is −0.03, with z along the axis of Vzz; Ir2's d orbitals hold 8.12 electrons, and dxy + dx²−y² − (dxz + dyz)/2 − dz² is −0.05, with z along the axis of Vzz. These counts move charge from anions to cations, so they compare only between sites with like neighbours, and to about 0.03 electron. A positive imbalance makes Vzz more positive, but uneven p orbitals, which aren't counted, often outweigh it.", "The isomer shift is against Ir metal, from the density at the nucleus by a straight line that is fitted to the measured shifts of 7 sites. So few sites make the known error itself unsure, and five of them are complex ions, which we calculated in salts of our own choice."]}, "run_times": {"this_property": ["r²SCAN single point with electric field gradients (10 atoms, 2,352 k-points): 56 s on 4 vCPUs (Intel Xeon).", "r²SCAN single point with electric field gradients on a coarser k-mesh as a check (10 atoms, 1,176 k-points): 29 s on 4 vCPUs (Intel Xeon).", "r²SCAN single point (10 atoms, 484 k-points): 24 s on 4 vCPUs (AMD EPYC).", "Together these used 7.3 vCPU-minutes."]}}